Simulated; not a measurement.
{"formula": "KLi2AsSe4", "space_group": "I-42m", "property": "point defect", "of": {"defect": "Se vacancy"}, "method": {"name": "HSE06 supercell at one k-point, with the atoms held where r²SCAN+rVV10 left them after a search in PBEsol, and corrected for its size", "program": "VASP 6.6.1, with our DFT code for the band gap and the permittivities, and pydefect 0.10.1 for the correction", "known_error": "Seven anion vacancies' levels were 0.5 eV from measured ones on average."}, "notes": ["Charges from +2 to 0 were calculated, in a supercell of 48 atoms whose images lie 10.9 Å apart. There, at one mean-value k-point, away from Γ, VASP relaxed seven defect structures with PBEsol, and then, with r²SCAN+rVV10, the best at each charge that the defect held. A relaxation stops, often at its first step in the second functional, once it is predicted to gain under 4 meV more in the first or 8 meV in the second, and that gain is counted. One that runs out of steps may have up to 50 meV left. The size correction (after Kumagai and Oba) uses a static permittivity of 7.4 to 8.5 by axis.", "Only the nearest neighbours are listed, so longer bonds may be left out.", "The remaining notes are on the crystal's structure and ground state.", "The gap in r²SCAN+rVV10 is typically 20 to 30% too narrow, by our tests."], "caution": "Some of these results are doubtful; see the notes after them.", "structure": {"cell": {"a": 6.912, "c": 8.443}, "sites": [["K", "2a", 0, 0, 0], ["Li", "4d", 0, 0.5, 0.25], ["As", "2b", 0, 0, 0.5], ["Se", "8i", 0.1954, 0.1954, 0.343]], "relaxed_in": "r²SCAN+rVV10", "starting_structure": "a calculated one from the Alexandria database"}, "values": {"host_band_gap_eV": 1.79, "stable_charges": [1, 0], "further_charges_may_be_stable": true, "transition_levels": [{"charges": "+1/0", "above_valence_band_eV": 0.42, "below_conduction_band_eV": 1.38}]}, "ground_state": {"method": "r²SCAN+rVV10", "program": "our DFT code", "energy_above_hull_meV_per_atom": 0, "magnetic_order": "none"}, "notes_on_the_results": {"notes": ["VASP then ran HSE06 on three of the defect's structures and on the perfect cell, with the atoms held. Those are the states that were stable in r²SCAN or might become so, and the hybrid hasn't tested any other charge. The valence-band top is the perfect cell's highest level, moved by r²SCAN's step from its k-point to the true top, and the gap of 1.8 eV is HSE06's by our DFT code.", "As the Fermi level rises through the gap, the defect's charge goes from +1 to 0. (+1/0) lies 0.42 eV above the valence-band top and 1.38 eV below the conduction-band bottom. No negative state was found to be stable in the gap.", "Counting from the valence-band top, the study from r²SCAN+rVV10's energies, in the same gap, has (+1/0) at 0.35 eV.", "At a charge of +1, with one unpaired electron and 87% of the atoms' spin on one As and three Se, one Li atom nearby moves 1.2 Å away from the site, and then has 4 Se at 2.57 to 2.82 Å, while one other Li atom moves 1.1 Å away from the site. At a charge of 0, one Li atom nearby moves 1.2 Å away from the site, and then has 4 Se at 2.59 to 2.86 Å, while one other Li atom moves 1.1 Å away from the site.", "No run was made at a negative charge, since the search stops where PBEsol shows no level of the defect's own for more electrons, so such a state isn't ruled out."]}, "run_times": {"this_property": ["Our DFT code, r²SCAN single point, 2 runs (8 atoms): 10 s (75 k-points) and 16 s (192 k-points) on 4 vCPUs (Intel Xeon).", "Our DFT code, r²SCAN single point with band energies, 3 runs (8 atoms): from 10 s (75 k-points, bands at 10 k-points) to 20 s (75 k-points, bands at 59 k-points) on 4 vCPUs (Intel Xeon), summing to 47 s.", "Our DFT code, HSE06 single point with band energies (8 atoms, 5×5×5 k-mesh, bands at 1 k-point): 72 s on 16 vCPUs (Intel Xeon).", "Our DFT code, r²SCAN DFPT Γ-point phonons, permittivity and Born charges with their ground state (8 atoms, 5×5×5 k-mesh, further k-points of its own for the field's response): 17 s on 16 vCPUs (AMD EPYC).", "pydefect, finite-size charge corrections, 8 runs: 2 to 3 s each on 4 vCPUs (AMD EPYC), summing to 17 s.", "Its runs, timed or not, include those on the perfect crystal, and the semilocal search for the defect's structures."]}}